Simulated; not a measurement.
{"series": "CFO* → CO* + F*, on the clean faces of conductors", "what_changes": "the face", "about": "These values are gathered from the members' own records, and the series may have further members that aren't given here. A pair of members is compared in the methods that have both. The methods disagree on it if two put it in opposite orders, each by more than any stated margin, and it's otherwise too close to tell if one is within that margin. Signs are counted likewise. A percentage is null where the mean size is within the margin. Agreement between methods doesn't show that they're right.", "quantities": [{"quantity": "the reaction's energy, in eV", "methods_and_checks": ["Plane-wave PAW DFT. rev-vdW-DF2 made the structures and vibrations, from starts that learned potentials proposed, and r²SCAN+rVV10, optB88-vdW and RPBE are single points on those structures. optB88-vdW is close kin to rev-vdW-DF2, so their agreement shows little, and RPBE has no dispersion, so it binds large fragments too weakly. A star marks what is adsorbed. Each fragment is alone in its cell on a clean face, where a film that grows is crowded and rough. Energies are electronic, with no zero-point energy unless they say so. Against 9 binding energies of H, O and small molecules on Ru, Rh and Ir, derived from measurements, the mean absolute error was 0.33 eV (29% of the mean size) in rev-vdW-DF2, 0.49 (43%) in r²SCAN+rVV10, 0.33 (29%) in optB88-vdW and 0.29 (25%) in RPBE. In rev-vdW-DF2, all of them were too strong. RPBE's error is mostly that of NH₃ and two alkanes, which it binds too weakly or not at all. In rev-vdW-DF2, 7 differences between them of over 0.2 eV (0.61 on average) were 25% off, and 100% had the right sign. So rev-vdW-DF2 missed our pass mark (0.2 eV and 25%, with differences under 50% off and 85% right in sign). Trends between faces are barely tested. No measured case had a halogen, a precursor or a large ligand, or was on Mo or a compound."], "members": [{"member": "Co(0001)", "rev-vdW-DF2": -1.33, "r²SCAN+rVV10": -1.52, "optB88-vdW": -1.36, "RPBE": -1.25}, {"member": "Ir(100)", "rev-vdW-DF2": -0.74, "r²SCAN+rVV10": -0.86, "optB88-vdW": -0.81, "RPBE": -0.81}, {"member": "Ir(111)", "rev-vdW-DF2": -0.64, "r²SCAN+rVV10": -0.68, "optB88-vdW": -0.73, "RPBE": -0.81}, {"member": "Ir(211)", "rev-vdW-DF2": -1.0, "r²SCAN+rVV10": -1.13, "optB88-vdW": -1.06, "RPBE": -1.1}, {"member": "Mo(110)", "rev-vdW-DF2": -1.31, "r²SCAN+rVV10": -1.4, "optB88-vdW": -1.39, "RPBE": -1.35}, {"member": "Pt(111)", "rev-vdW-DF2": -0.18, "r²SCAN+rVV10": -0.27, "optB88-vdW": -0.14, "RPBE": -0.06}, {"member": "Rh(100)", "rev-vdW-DF2": -0.74, "r²SCAN+rVV10": -0.8, "optB88-vdW": -0.83, "RPBE": -0.92}, {"member": "Rh(111)", "rev-vdW-DF2": -0.79, "r²SCAN+rVV10": -0.91, "optB88-vdW": -0.8, "RPBE": -0.71}, {"member": "Rh(211)", "rev-vdW-DF2": -1.15, "r²SCAN+rVV10": -1.25, "optB88-vdW": -1.19, "RPBE": -1.14}, {"member": "Ru(0001)", "rev-vdW-DF2": -1.04, "r²SCAN+rVV10": -1.15, "optB88-vdW": -1.11, "RPBE": -1.11}, {"member": "W(110)", "rev-vdW-DF2": -1.2, "r²SCAN+rVV10": -1.33, "optB88-vdW": -1.26, "RPBE": -1.25}], "agreement": {"margin": 0.05, "all methods but RPBE": {"on_each_member's_sign": {"agree": 11, "disagree": 0}, "on_each_pair's_order": {"agree": 49, "disagree": 0, "too_close_to_tell": 6}}, "all methods": {"on_each_member's_sign": {"agree": 11, "disagree": 0}, "on_each_pair's_order": {"agree": 44, "disagree": 4, "too_close_to_tell": 7}}, "r²SCAN+rVV10 against rev-vdW-DF2": {"on_each_member's_sign": {"agree": 11, "disagree": 0}, "on_each_pair's_order": {"agree": 49, "disagree": 0, "too_close_to_tell": 6}, "mean_difference": -0.107, "mean_absolute_difference_as_percent_of_the_mean_size": 11.7, "mean_absolute_difference_in_changes_between_members_as_percent_of_their_mean_size": 11.3}, "optB88-vdW against rev-vdW-DF2": {"on_each_member's_sign": {"agree": 11, "disagree": 0}, "on_each_pair's_order": {"agree": 49, "disagree": 0, "too_close_to_tell": 6}, "mean_difference": -0.0509, "mean_absolute_difference_as_percent_of_the_mean_size": 6.3, "mean_absolute_difference_in_changes_between_members_as_percent_of_their_mean_size": 10.9}, "RPBE against rev-vdW-DF2": {"on_each_member's_sign": {"agree": 11, "disagree": 0}, "on_each_pair's_order": {"agree": 44, "disagree": 1, "too_close_to_tell": 10}, "mean_difference": -0.0355, "mean_absolute_difference_as_percent_of_the_mean_size": 9.6, "mean_absolute_difference_in_changes_between_members_as_percent_of_their_mean_size": 29.7}}}, {"quantity": "the barrier, as the rise from the reactants to the highest of them, the top and the products, in eV", "methods_and_checks": ["Plane-wave PAW DFT. rev-vdW-DF2 made the structures and vibrations, from starts that learned potentials proposed, and r²SCAN+rVV10, optB88-vdW and RPBE are single points on those structures. optB88-vdW is close kin to rev-vdW-DF2, so their agreement shows little, and RPBE has no dispersion, so it binds large fragments too weakly. A star marks what is adsorbed. Each fragment is alone in its cell on a clean face, where a film that grows is crowded and rough. Energies are electronic, with no zero-point energy unless they say so. Against 15 barriers of small molecules on Ru, Rh, Ir and NiAl, derived from measurements (three are those of functionals that match molecular beams, one of them RPBE), the mean absolute error was 0.41 eV (46% of the mean size) in rev-vdW-DF2, 0.50 (55%) in r²SCAN+rVV10, 0.35 (39%) in optB88-vdW and 0.16 (18%) in RPBE. On average rev-vdW-DF2 put the 7 from the gas 0.56 eV (77%) too low, the 5 splittings on the surface 0.29 eV (31%) too low and the 3 recombinations 0.28 eV (22%) too high. In rev-vdW-DF2, 29 differences between them of over 0.2 eV (0.87 on average) were 58% off, and 86% had the right sign. So rev-vdW-DF2 missed our pass mark (0.2 eV and 25%, with differences under 50% off and 85% right in sign). RPBE met it. Trends between faces are barely tested. No measured case had a halogen, a precursor or a large ligand, or was on Mo or a silicide."], "members": [{"member": "Co(0001)", "rev-vdW-DF2": 0.24, "r²SCAN+rVV10": 0.16, "optB88-vdW": 0.23, "RPBE": 0.29}, {"member": "Ir(100)", "rev-vdW-DF2": 0.42, "r²SCAN+rVV10": 0.49, "optB88-vdW": 0.38, "RPBE": 0.3}, {"member": "Ir(111)", "rev-vdW-DF2": 0.3, "r²SCAN+rVV10": 0.36, "optB88-vdW": 0.24, "RPBE": 0.18}, {"member": "Ir(211)", "note": "The saddle's mode hardly changes the reacting C–F distance, so it's mainly another motion, such as a turn, a slide or an approach to the slab.", "rev-vdW-DF2": 0.54, "r²SCAN+rVV10": 0.61, "optB88-vdW": 0.51, "RPBE": 0.43}, {"member": "Mo(110)", "rev-vdW-DF2": 0.18, "r²SCAN+rVV10": 0.23, "optB88-vdW": 0.14, "RPBE": 0.19}, {"member": "Pt(111)", "rev-vdW-DF2": 0.28, "r²SCAN+rVV10": 0.27, "optB88-vdW": 0.28, "RPBE": 0.39}, {"member": "Rh(100)", "note": "The saddle's mode hardly changes the reacting C–F distance, so it's mainly another motion, such as a turn, a slide or an approach to the slab.", "rev-vdW-DF2": 0.52, "r²SCAN+rVV10": 0.64, "optB88-vdW": 0.45, "RPBE": 0.21}, {"member": "Rh(111)", "note": "The saddle's mode hardly changes the reacting C–F distance, so it's mainly another motion, such as a turn, a slide or an approach to the slab.", "rev-vdW-DF2": 0.27, "r²SCAN+rVV10": 0.33, "optB88-vdW": 0.23, "RPBE": 0.14}, {"member": "Rh(211)", "note": "The saddle's mode hardly changes the reacting C–F distance, so it's mainly another motion, such as a turn, a slide or an approach to the slab.", "rev-vdW-DF2": 0.39, "r²SCAN+rVV10": 0.43, "optB88-vdW": 0.36, "RPBE": 0.27}, {"member": "Ru(0001)", "rev-vdW-DF2": 0.3, "r²SCAN+rVV10": 0.25, "optB88-vdW": 0.31, "RPBE": 0.39}, {"member": "W(110)", "rev-vdW-DF2": 0.28, "r²SCAN+rVV10": 0.27, "optB88-vdW": 0.25, "RPBE": 0.3}], "agreement": {"margin": 0.05, "all methods but RPBE": {"on_each_member's_sign": {"agree": 11, "disagree": 0}, "on_each_pair's_order": {"agree": 34, "disagree": 3, "too_close_to_tell": 18}}, "all methods": {"on_each_member's_sign": {"agree": 11, "disagree": 0}, "on_each_pair's_order": {"agree": 15, "disagree": 19, "too_close_to_tell": 21}}, "r²SCAN+rVV10 against rev-vdW-DF2": {"on_each_member's_sign": {"agree": 11, "disagree": 0}, "on_each_pair's_order": {"agree": 36, "disagree": 1, "too_close_to_tell": 18}, "mean_difference": 0.0291, "mean_absolute_difference_as_percent_of_the_mean_size": 16.7, "mean_absolute_difference_in_changes_between_members_as_percent_of_their_mean_size": 52.1}, "optB88-vdW against rev-vdW-DF2": {"on_each_member's_sign": {"agree": 11, "disagree": 0}, "on_each_pair's_order": {"agree": 38, "disagree": 0, "too_close_to_tell": 17}, "mean_difference": -0.0309, "mean_absolute_difference_as_percent_of_the_mean_size": 9.7, "mean_absolute_difference_in_changes_between_members_as_percent_of_their_mean_size": 21.1}, "RPBE against rev-vdW-DF2": {"on_each_member's_sign": {"agree": 11, "disagree": 0}, "on_each_pair's_order": {"agree": 19, "disagree": 11, "too_close_to_tell": 25}, "mean_difference": -0.0573, "mean_absolute_difference_as_percent_of_the_mean_size": 32.0, "mean_absolute_difference_in_changes_between_members_as_percent_of_their_mean_size": 108.0}}}]}